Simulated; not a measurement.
{"material": "PdCu on AlP(110)", "family": "metallic compounds on III–V and II–VI semiconductors", "design": {"semiconductor": "AlP", "face": "(110)", "contact": "PdCu"}, "name": "PdCu on AlP(110)", "semiconductor": "AlP", "semiconductor_face": "(110)", "contact": "PdCu", "contact_structure": "relaxed from COD 9008813", "contact_space_group": "Pm-3m", "spin": "none, so any magnetic order is left out", "terminating_element": null, "segregated_element": null, "method": "Periodic cells of alternating semiconductor and contact, each with two interfaces and its own orientation of the contact, which takes the strain. The learned potential PET-MAD chose each cell's endings and arrangement. Our DFT code then relaxed all but the semiconductor's middle in r²SCAN (PAW, 480 eV). A barrier joins r²SCAN's Fermi level to the bulk's HSE06 band edges through the electrostatic potential in that middle, with spin–orbit coupling in the valence edge. It and the interface energy are means of the cell's two interfaces. The interface energy is against the bulk semiconductor and the strained contact, whose strain energy is the learned potential's, at the chemical potentials given, and against the pure element for any added atoms. A relaxation has settled once its forces are under 0.12 eV/Å and the next step promises under 0.03 eV, or once they are under 0.35 eV/Å and two steps have gained under 0.03 eV.", "check_against_measurements": {"summary": "This method failed its comparison with measurements on such contacts. Against 47 published barriers of cleanly laid contacts on III–V crystals, nearly all pure metals and two on an antimony-covered face, it was 0.30 eV off (root mean square), and 0.19 eV too low on average. The difference between two contacts on one crystal was 0.22 eV off, which is worse than the 0.17 eV of predicting none, though the difference between two semiconductors under one metal did beat that. These compounds, the ordered alloys and interface energies are unchecked. So these values are this method's, and aren't known to be a real contact's.", "properties": {}}, "notes": ["every interface is clean and at 0 K; the search lets the outer 3 to 4 Å of each crystal mix, which for a reactive metal can take up most or all of the contact, as that may be only 11 Å thick", "the search is short and can miss the lowest arrangement, and the barriers have no image lowering or band bending", "the k-mesh is shifted to leave out the zone's centre, so states at a band's very edge aren't sampled; a negative barrier means that the Fermi level lies in the band, and its size is rough", "VASP supplied the band edges' small steps from the k-mesh to the true extrema, and the spin–orbit shift"], "caution": "Some of these results are doubtful; see the notes after them.", "electron_barrier_eV": 0.87, "hole_barrier_eV": 1.39, "hse06_band_gap_eV": 2.26, "interface_energy_J_per_m2": 0.15, "values_are": "means over the cells", "cells_without_a_result": 0, "barrier_standard_error_eV": 0.08, "barrier_standard_error_is": "from these cells' scatter", "chemical_potentials_against_the_elements_eV": {"Al": -0.75, "P": -0.75, "Pd": -0.13, "Cu": -0.13}, "cells": [{"contact_face": "(100)", "contact_strains_percent": [6.0, -0.1], "area_angstrom2": 84.7, "formula": "Al56Cu36P56Pd47", "electron_barrier_eV": 0.65, "hole_barrier_eV": 1.61, "interface_energy_J_per_m2": 0.2, "k_mesh": [4, 4, 1], "largest_force_eV_per_angstrom": 0.073, "relaxation_settled": true, "thickest_mixed_layer_angstrom": 0.6, "contact_atoms": 83, "contact_atoms_over_3.6_angstrom_from_the_semiconductors": 46, "structure_from_the_learned_potential": {"lattice_angstrom": [[7.738, 5.472, 0.0], [-7.738, 5.472, 0.0], [-4.095, -0.4, 39.888]], "species": ["Pd", "Pd", "Pd", "Pd", "Pd", "Pd", "Pd", "Pd", "Pd", "Cu", "Cu", "Cu", "Cu", "Cu", "Cu", "Cu", "Cu", "Cu", "Pd", "Pd", "Pd", "Pd", "Pd", "Pd", "Pd", "Pd", "Pd", "P", "P", "Al", "P", "P", "Al", "Pd", "Al", "Al", "P", "Al", "Al", "Al", "Al", "P", "P", "P", "P", "P", "Al", "Al", "P", "P", "Al", "Al", "Al", "Al", "Al", "Al", "P", "P", "P", "P", "Al", "P", "Al", "P", "Al", "P", "Al", "P", "Al", "P", "Al", "P", "Al", "P", "Al", "P", "Al", "P", "Al", "P", "Al", "P", "Al", "P", "Al", "P", "Al", "P", "Al", "P", "Al", "P", "Al", "P", "Al", "P", "Al", "P", "Al", "P", "Al", "P", "Al", "P", "Al", "P", "Al", "P", "Al", "P", "Al", "P", "Al", "P", "Al", "P", "P", "P", "Al", "P", "P", "Al", "Al", "Al", "Al", "P", "P", "Al", "Al", "P", "Al", "P", "Pd", "Al", "P", "Al", "P", "Al", "P", "Al", "P", "Pd", "Pd", "Pd", "Pd", "Pd", "Pd", "Pd", "Pd", "Pd", "Cu", "Cu", "Cu", "Cu", "Cu", "Cu", "Cu", "Cu", "Cu", "Pd", "Pd", "Pd", "Pd", "Pd", "Pd", "Pd", "Pd", "Pd", "Cu", "Cu", "Cu", "Cu", "Cu", "Cu", "Cu", "Cu", "Cu", "Pd", "Pd", "Pd", "Pd", "Pd", "Pd", "Pd", "Pd", "Pd", "Cu", "Cu", "Cu", "Cu", "Cu", "Cu", "Cu", "Cu", "Cu"], "cartesian_positions_angstrom": [[-5.649, 4.779, -18.12], [-3.946, 7.276, -18.089], [5.548, 4.273, -18.076], [0.318, 7.777, -18.074], [-1.377, 5.432, -18.04], [1.248, 3.53, -18.006], [2.958, 6.049, -17.996], [-3.092, 2.988, -18.009], [-0.492, 1.166, -18.003], [-3.581, 5.143, -16.7], [-1.856, 7.656, -16.708], [-5.993, 6.82, -16.696], [2.354, 8.188, -16.675], [0.01, 9.914, -16.682], [3.49, 3.944, -16.633], [0.775, 5.615, -16.619], [5.138, 6.337, -16.549], [-0.962, 3.334, -16.523], [-1.531, 5.604, -15.194], [1.466, 3.437, -15.157], [-3.368, 2.976, -15.132], [-0.293, 1.059, -15.08], [5.65, 4.247, -15.034], [0.26, 7.741, -15.021], [2.836, 6.072, -15.016], [-5.586, 4.839, -14.963], [-3.925, 7.235, -14.937], [5.338, 6.615, -13.993], [2.286, 8.104, -13.934], [0.616, 5.371, -13.912], [-1.836, 7.567, -13.862], [1.704, 1.496, -13.801], [3.523, 4.078, -13.822], [-1.016, 3.342, -13.745], [0.029, 9.953, -13.754], [-3.376, 4.983, -13.695], [0.103, 4.201, -11.755], [-2.012, 2.709, -11.665], [1.852, 2.591, -11.603], [2.045, 8.394, -11.574], [-1.905, 8.178, -11.552], [3.818, 3.921, -11.522], [-0.0, 9.575, -11.477], [-3.773, 4.27, -11.472], [1.958, 6.844, -9.761], [5.798, 6.833, -9.728], [0.012, 5.471, -9.736], [3.857, 5.456, -9.713], [-1.891, 6.837, -9.624], [-5.829, 6.816, -9.613], [-0.011, 10.963, -9.598], [-3.842, 5.545, -9.544], [1.939, 8.189, -7.762], [-1.934, 2.742, -7.762], [1.935, 2.762, -7.723], [-1.92, 8.225, -7.708], [0.003, 4.115, -7.782], [3.88, 4.117, -7.753], [0.011, 9.569, -7.705], [-3.871, 4.09, -7.702], [-3.873, 5.476, -5.782], [1.934, 6.834, -5.82], [0.009, 0.01, -5.785], [-1.936, 6.834, -5.8], [-0.002, 5.467, -5.813], [-1.926, 1.374, -5.823], [3.876, 5.477, -5.803], [1.939, 1.378, -5.804], [-1.935, 8.208, -3.869], [-3.869, 4.104, -3.869], [1.935, 2.736, -3.869], [0.0, 9.576, -3.869], [1.935, 8.208, -3.869], [0.0, 4.104, -3.869], [-1.935, 2.736, -3.869], [3.869, 4.104, -3.869], [-7.738, 5.472, -1.935], [-1.935, 6.84, -1.935], [3.869, 5.472, -1.935], [1.935, 1.368, -1.935], [-3.869, 5.472, -1.935], [1.935, 6.84, -1.935], [0.0, 5.472, -1.935], [-1.935, 1.368, -1.935], [1.935, 2.736, 0.0], [0.0, 9.576, 0.0], [-1.935, 2.736, 0.0], [3.869, 4.104, 0.0], [-1.935, 8.208, 0.0], [-3.869, 4.104, 0.0], [1.935, 8.208, 0.0], [0.0, 4.104, 0.0], [3.869, 5.472, 1.935], [1.935, 1.368, 1.935], [0.0, 5.472, 1.935], [-1.935, 1.368, 1.935], [-7.738, 5.472, 1.935], [-1.935, 6.84, 1.935], [-3.869, 5.472, 1.935], [1.935, 6.84, 1.935], [-1.935, 2.736, 3.869], [3.869, 4.104, 3.869], [1.935, 8.208, 3.869], [0.0, 4.104, 3.869], [1.935, 2.736, 3.869], [0.0, 9.576, 3.869], [-1.935, 8.208, 3.869], [-3.869, 4.104, 3.869], [-0.007, 5.462, 5.808], [-1.933, 1.376, 5.824], [-3.872, 5.442, 5.823], [1.927, 6.844, 5.83], [3.859, 5.492, 5.783], [-5.8, 6.824, 5.789], [0.005, 0.011, 5.782], [-1.944, 6.815, 5.777], [3.82, 4.081, 7.68], [0.03, 9.558, 7.69], [-1.935, 8.29, 7.602], [-0.023, 4.085, 7.778], [-3.849, 4.094, 7.819], [1.911, 2.741, 7.688], [1.944, 8.203, 7.776], [-1.961, 2.694, 7.798], [-0.025, 5.595, 9.579], [-1.882, 7.015, 9.527], [-5.824, 6.807, 9.56], [-3.778, 5.623, 9.648], [0.015, 10.874, 9.636], [5.744, 6.631, 9.619], [3.783, 5.289, 9.694], [2.049, 6.926, 9.803], [0.882, 5.887, 11.758], [-1.469, 7.658, 11.763], [3.632, 4.178, 11.88], [1.972, 1.635, 11.853], [0.091, 10.184, 11.925], [5.476, 6.797, 11.934], [-3.539, 5.318, 12.006], [2.503, 7.993, 11.995], [-0.494, 3.732, 12.243], [5.748, 4.449, 13.025], [-3.647, 7.524, 13.049], [-5.56, 4.883, 13.097], [-3.039, 3.285, 13.129], [-0.129, 1.36, 13.163], [1.665, 3.685, 13.201], [-1.455, 5.655, 13.218], [3.383, 6.098, 13.246], [0.381, 8.194, 13.261], [0.967, 5.965, 14.605], [-0.688, 3.502, 14.633], [2.67, 8.254, 14.719], [5.404, 6.597, 14.73], [-3.47, 5.389, 14.764], [-5.775, 7.069, 14.782], [-1.661, 7.81, 14.797], [0.089, 10.252, 14.806], [3.694, 4.014, 14.805], [1.438, 3.804, 16.097], [-1.173, 5.629, 16.084], [-2.876, 3.224, 16.083], [3.16, 6.176, 16.11], [0.544, 8.06, 16.133], [-0.254, 1.432, 16.156], [-5.485, 4.945, 16.177], [5.735, 4.458, 16.19], [-3.719, 7.435, 16.226], [-3.289, 5.289, 17.566], [-1.558, 7.756, 17.583], [0.14, 10.212, 17.603], [-0.744, 3.542, 17.533], [0.986, 5.933, 17.52], [2.739, 8.305, 17.547], [1.864, 1.666, 17.601], [3.557, 4.09, 17.597], [5.274, 6.579, 17.55], [-1.145, 5.633, 18.984], [0.597, 8.066, 18.988], [-5.415, 4.991, 19.003], [1.392, 3.828, 18.976], [3.122, 6.225, 18.997], [-2.875, 3.182, 18.994], [-3.712, 7.411, 19.014], [5.72, 4.412, 18.982], [-0.331, 1.41, 18.981], [-3.268, 5.258, 20.449], [-1.566, 7.731, 20.41], [0.153, 10.2, 20.388], [-0.736, 3.544, 20.429], [0.988, 5.973, 20.428], [2.725, 8.354, 20.464], [1.83, 1.69, 20.378], [3.573, 4.09, 20.395], [5.267, 6.523, 20.403]]}, "structure_relaxed_in_r2scan": {"lattice_angstrom": [[7.738, 5.472, 0.0], [-7.738, 5.472, 0.0], [-4.091, -0.394, 39.889]], "species": ["Pd", "Pd", "Pd", "Pd", "Pd", "Pd", "Pd", "Pd", "Pd", "Cu", "Cu", "Cu", "Cu", "Cu", "Cu", "Cu", "Cu", "Cu", "Pd", "Pd", "Pd", "Pd", "Pd", "Pd", "Pd", "Pd", "Pd", "P", "P", "Al", "P", "P", "Al", "Pd", "Al", "Al", "P", "Al", "Al", "Al", "Al", "P", "P", "P", "P", "P", "Al", "Al", "P", "P", "Al", "Al", "Al", "Al", "Al", "Al", "P", "P", "P", "P", "Al", "P", "Al", "P", "Al", "P", "Al", "P", "Al", "P", "Al", "P", "Al", "P", "Al", "P", "Al", "P", "Al", "P", "Al", "P", "Al", "P", "Al", "P", "Al", "P", "Al", "P", "Al", "P", "Al", "P", "Al", "P", "Al", "P", "Al", "P", "Al", "P", "Al", "P", "Al", "P", "Al", "P", "Al", "P", "Al", "P", "Al", "P", "Al", "P", "P", "P", "Al", "P", "P", "Al", "Al", "Al", "Al", "P", "P", "Al", "Al", "P", "Al", "P", "Pd", "Al", "P", "Al", "P", "Al", "P", "Al", "P", "Pd", "Pd", "Pd", "Pd", "Pd", "Pd", "Pd", "Pd", "Pd", "Cu", "Cu", "Cu", "Cu", "Cu", "Cu", "Cu", "Cu", "Cu", "Pd", "Pd", "Pd", "Pd", "Pd", "Pd", "Pd", "Pd", "Pd", "Cu", "Cu", "Cu", "Cu", "Cu", "Cu", "Cu", "Cu", "Cu", "Pd", "Pd", "Pd", "Pd", "Pd", "Pd", "Pd", "Pd", "Pd", "Cu", "Cu", "Cu", "Cu", "Cu", "Cu", "Cu", "Cu", "Cu"], "cartesian_positions_angstrom": [[-5.651, 4.777, -18.114], [-3.942, 7.267, -18.074], [5.548, 4.259, -18.071], [0.322, 7.779, -18.064], [-1.387, 5.41, -18.034], [1.239, 3.533, -18.007], [2.953, 6.045, -17.998], [-3.088, 2.984, -18.006], [-0.497, 1.159, -18.001], [-3.578, 5.126, -16.677], [-1.844, 7.627, -16.719], [-6.001, 6.823, -16.708], [2.371, 8.198, -16.682], [0.007, 9.907, -16.672], [3.48, 3.946, -16.632], [0.758, 5.613, -16.626], [5.132, 6.327, -16.55], [-0.963, 3.326, -16.515], [-1.527, 5.585, -15.186], [1.461, 3.447, -15.17], [-3.358, 2.966, -15.108], [-0.292, 1.059, -15.116], [5.642, 4.216, -15.061], [0.259, 7.743, -15.04], [2.804, 6.081, -15.059], [-5.6, 4.834, -14.979], [-3.934, 7.233, -14.975], [5.344, 6.589, -13.971], [2.284, 8.092, -13.936], [0.607, 5.363, -13.908], [-1.845, 7.544, -13.86], [1.692, 1.522, -13.785], [3.52, 4.109, -13.848], [-0.997, 3.291, -13.708], [0.006, 9.978, -13.778], [-3.402, 5.014, -13.708], [0.125, 4.205, -11.747], [-2.001, 2.747, -11.629], [1.858, 2.586, -11.593], [2.042, 8.38, -11.578], [-1.911, 8.163, -11.557], [3.817, 3.907, -11.538], [-0.005, 9.555, -11.496], [-3.786, 4.272, -11.484], [1.961, 6.85, -9.749], [5.797, 6.835, -9.719], [0.018, 5.475, -9.733], [3.856, 5.453, -9.734], [-1.891, 6.834, -9.621], [-5.831, 6.816, -9.604], [-0.012, 10.956, -9.618], [-3.845, 5.545, -9.553], [1.94, 8.191, -7.766], [-1.929, 2.741, -7.763], [1.936, 2.764, -7.725], [-1.923, 8.225, -7.718], [0.004, 4.118, -7.777], [3.879, 4.122, -7.762], [0.01, 9.568, -7.713], [-3.868, 4.09, -7.704], [-3.872, 5.475, -5.788], [1.934, 6.837, -5.815], [0.011, 0.008, -5.794], [-1.936, 6.84, -5.799], [-0.003, 5.468, -5.817], [-1.925, 1.376, -5.818], [3.875, 5.474, -5.812], [1.94, 1.382, -5.8], [-1.935, 8.208, -3.869], [-3.869, 4.104, -3.869], [1.935, 2.736, -3.869], [0.0, 9.576, -3.869], [1.935, 8.208, -3.869], [0.0, 4.104, -3.869], [-1.935, 2.736, -3.869], [3.869, 4.104, -3.869], [-7.738, 5.472, -1.935], [-1.935, 6.84, -1.935], [3.869, 5.472, -1.935], [1.935, 1.368, -1.935], [-3.869, 5.472, -1.935], [1.935, 6.84, -1.935], [0.0, 5.472, -1.935], [-1.935, 1.368, -1.935], [1.935, 2.736, 0.0], [0.0, 9.576, 0.0], [-1.935, 2.736, 0.0], [3.869, 4.104, 0.0], [-1.935, 8.208, 0.0], [-3.869, 4.104, 0.0], [1.935, 8.208, 0.0], [0.0, 4.104, 0.0], [3.869, 5.472, 1.935], [1.935, 1.368, 1.935], [0.0, 5.472, 1.935], [-1.935, 1.368, 1.935], [-7.738, 5.472, 1.935], [-1.935, 6.84, 1.935], [-3.869, 5.472, 1.935], [1.935, 6.84, 1.935], [-1.935, 2.736, 3.869], [3.869, 4.104, 3.869], [1.935, 8.208, 3.869], [0.0, 4.104, 3.869], [1.935, 2.736, 3.869], [0.0, 9.576, 3.869], [-1.935, 8.208, 3.869], [-3.869, 4.104, 3.869], [-0.003, 5.464, 5.811], [-1.93, 1.383, 5.827], [-3.87, 5.445, 5.829], [1.929, 6.85, 5.824], [3.861, 5.497, 5.785], [-5.799, 6.829, 5.79], [0.007, 0.012, 5.787], [-1.941, 6.818, 5.775], [3.822, 4.085, 7.671], [0.036, 9.556, 7.685], [-1.933, 8.291, 7.61], [-0.021, 4.091, 7.774], [-3.846, 4.099, 7.815], [1.913, 2.738, 7.704], [1.951, 8.202, 7.779], [-1.958, 2.695, 7.816], [-0.021, 5.638, 9.548], [-1.894, 7.025, 9.543], [-5.826, 6.797, 9.576], [-3.781, 5.614, 9.656], [0.014, 10.862, 9.638], [5.752, 6.628, 9.635], [3.797, 5.292, 9.685], [2.068, 6.926, 9.802], [0.902, 5.82, 11.718], [-1.498, 7.711, 11.778], [3.625, 4.208, 11.864], [1.953, 1.671, 11.876], [0.08, 10.149, 11.918], [5.475, 6.825, 11.958], [-3.539, 5.31, 12.014], [2.5, 7.992, 11.993], [-0.506, 3.689, 12.269], [5.738, 4.457, 13.055], [-3.658, 7.521, 13.066], [-5.567, 4.89, 13.108], [-3.057, 3.298, 13.157], [-0.13, 1.328, 13.181], [1.678, 3.694, 13.234], [-1.445, 5.66, 13.195], [3.377, 6.114, 13.256], [0.39, 8.174, 13.255], [0.968, 5.96, 14.607], [-0.685, 3.496, 14.642], [2.661, 8.256, 14.718], [5.397, 6.608, 14.723], [-3.454, 5.4, 14.766], [-5.778, 7.064, 14.767], [-1.654, 7.802, 14.778], [0.102, 10.226, 14.815], [3.696, 4.021, 14.813], [1.442, 3.797, 16.096], [-1.17, 5.631, 16.083], [-2.88, 3.224, 16.083], [3.16, 6.184, 16.108], [0.544, 8.044, 16.132], [-0.248, 1.419, 16.148], [-5.48, 4.948, 16.166], [5.742, 4.462, 16.171], [-3.724, 7.436, 16.218], [-3.289, 5.287, 17.568], [-1.56, 7.76, 17.581], [0.144, 10.202, 17.603], [-0.74, 3.536, 17.532], [0.99, 5.919, 17.526], [2.735, 8.316, 17.548], [1.861, 1.666, 17.608], [3.56, 4.094, 17.6], [5.283, 6.576, 17.55], [-1.143, 5.626, 18.985], [0.597, 8.055, 18.986], [-5.413, 4.985, 19.006], [1.39, 3.83, 18.98], [3.128, 6.232, 18.989], [-2.87, 3.184, 18.997], [-3.704, 7.41, 19.009], [5.722, 4.416, 18.98], [-0.331, 1.412, 18.984], [-3.274, 5.271, 20.448], [-1.562, 7.731, 20.405], [0.15, 10.196, 20.385], [-0.734, 3.536, 20.434], [0.991, 5.97, 20.429], [2.725, 8.344, 20.455], [1.84, 1.68, 20.378], [3.573, 4.091, 20.391], [5.271, 6.529, 20.403]]}}, {"contact_face": "(100)", "contact_strains_percent": [2.6, -3.2], "area_angstrom2": 105.9, "formula": "Al71Cu48P69Pd63", "electron_barrier_eV": 0.89, "hole_barrier_eV": 1.37, "interface_energy_J_per_m2": 0.13, "rough_electron_barriers_at_the_semiconductors_upper_and_lower_faces_from_the_field_in_its_middle_eV": [0.81, 0.96], "k_mesh": [4, 2, 1], "largest_force_eV_per_angstrom": 0.068, "relaxation_settled": true, "thickest_mixed_layer_angstrom": 4.0, "contact_atoms": 111, "contact_atoms_over_3.6_angstrom_from_the_semiconductors": 48, "structure_from_the_learned_potential": {"lattice_angstrom": [[-7.738, 5.472, 0.0], [-3.869, -10.944, 0.0], [4.572, 3.528, 40.635]], "species": ["Pd", "Pd", "Pd", "Pd", "Pd", "Pd", "Pd", "Pd", "Pd", "Pd", "Pd", "Pd", "P", "Cu", "Cu", "Cu", "Cu", "Cu", "Cu", "Cu", "Cu", "Cu", "Cu", "Al", "Cu", "Pd", "Cu", "Al", "Pd", "Pd", "Pd", "Pd", "Pd", "Pd", "P", "Pd", "Al", "P", "Al", "Pd", "Pd", "Pd", "P", "P", "Pd", "Pd", "Pd", "Al", "Al", "Al", "P", "P", "Al", "P", "P", "Al", "Al", "P", "P", "P", "Al", "P", "P", "Al", "P", "Al", "Al", "Al", "Al", "Al", "Al", "Al", "Al", "P", "P", "P", "P", "P", "Al", "P", "Al", "P", "Al", "P", "Al", "P", "Al", "P", "Al", "P", "Al", "P", "Al", "P", "Al", "P", "Al", "P", "Al", "P", "Al", "P", "Al", "P", "Al", "P", "Al", "P", "Al", "P", "Al", "P", "Al", "P", "Al", "P", "Al", "P", "Al", "P", "Al", "P", "Al", "P", "Al", "P", "Al", "P", "Al", "P", "Al", "P", "Al", "P", "Al", "P", "Al", "P", "Al", "P", "Al", "P", "Al", "P", "Al", "P", "Al", "P", "P", "P", "P", "P", "P", "Al", "Al", "Al", "Al", "Al", "Al", "Al", "Al", "P", "P", "Al", "Al", "P", "P", "P", "Pd", "Pd", "P", "P", "Al", "P", "Pd", "P", "Al", "Al", "Al", "Pd", "Pd", "Pd", "Pd", "Pd", "Pd", "Pd", "Pd", "Pd", "Cu", "Pd", "Al", "Cu", "Cu", "Cu", "Cu", "Cu", "Cu", "Cu", "Cu", "Cu", "Al", "Cu", "Cu", "Pd", "Pd", "Pd", "Pd", "Pd", "Pd", "Pd", "Pd", "Pd", "Pd", "Pd", "Pd", "Cu", "Cu", "Cu", "Cu", "Cu", "Cu", "Cu", "Cu", "Cu", "Cu", "Cu", "Cu", "Pd", "Pd", "Pd", "Pd", "Pd", "Pd", "Pd", "Pd", "Pd", "Pd", "Pd", "Pd", "Cu", "Cu", "Cu", "Cu", "Cu", "Cu", "Cu", "Cu", "Cu", "Cu", "Cu", "Cu"], "cartesian_positions_angstrom": [[-1.005, -1.425, -18.377], [-6.606, 0.292, -18.37], [-5.846, 3.24, -18.414], [-8.663, -5.103, -18.343], [-6.651, -8.64, -18.174], [-2.129, -4.066, -18.247], [-3.95, -9.532, -18.253], [-2.951, -6.908, -18.24], [-3.891, -0.565, -18.114], [-5.866, -5.9, -18.084], [-7.627, -2.36, -18.127], [-4.873, -3.227, -17.885], [-3.862, -5.186, -17.104], [-4.827, 1.507, -16.99], [-8.656, -0.388, -16.98], [-7.711, 2.148, -16.977], [-9.67, -3.371, -16.819], [-6.904, 4.943, -16.834], [-1.832, 0.347, -16.725], [-7.859, -6.888, -16.69], [-4.902, -7.678, -16.479], [-2.638, -2.174, -16.486], [-7.094, -4.243, -16.463], [-4.1, -0.382, -15.616], [-5.441, -2.448, -15.53], [-6.544, 0.186, -15.59], [-2.327, -4.364, -15.512], [-7.872, -1.992, -15.325], [-3.062, 2.149, -15.209], [-4.991, -4.997, -15.115], [-2.623, -6.914, -15.237], [-5.907, 2.945, -15.14], [-9.08, -5.276, -15.088], [-3.904, -9.638, -15.004], [-8.455, 2.688, -14.931], [-1.889, -0.828, -14.342], [-7.235, -6.461, -14.04], [-9.63, -3.334, -13.916], [-7.124, 4.672, -13.833], [-7.144, -3.821, -13.768], [-4.95, -7.361, -13.739], [-3.62, -2.951, -13.566], [-6.186, 1.272, -13.449], [-1.833, 1.345, -13.412], [-8.614, 0.83, -13.334], [-6.312, -1.224, -13.266], [-4.017, 0.41, -13.217], [-3.287, -5.394, -13.246], [-5.568, -3.062, -11.871], [-1.801, -2.852, -11.712], [-8.047, -0.938, -11.76], [-3.836, -1.379, -11.69], [-9.659, -2.626, -11.622], [-7.774, -6.88, -11.666], [-7.655, 4.098, -11.599], [-5.793, 2.653, -11.523], [-5.876, -8.229, -11.444], [-3.923, -6.851, -11.465], [-9.63, -4.079, -9.735], [-5.831, -4.083, -9.749], [-7.734, -5.488, -9.746], [-1.954, -4.039, -9.641], [-5.768, 1.3, -9.613], [-7.678, 5.483, -9.69], [-1.916, 1.296, -9.592], [-3.847, -0.075, -9.674], [-7.767, 0.05, -9.658], [-3.881, -5.409, -9.6], [-9.667, -2.734, -7.759], [-5.82, -2.723, -7.774], [-5.778, 2.728, -7.726], [-5.805, -8.212, -7.707], [-1.92, -2.706, -7.711], [-7.727, -6.828, -7.771], [-7.704, 4.111, -7.748], [-7.748, -1.359, -7.752], [-3.873, -1.385, -7.719], [-3.87, -6.84, -7.718], [-3.874, 0.003, -5.795], [-5.805, -4.097, -5.83], [-7.735, -5.474, -5.814], [-5.802, 1.368, -5.795], [-7.726, 5.472, -5.804], [-1.926, -4.102, -5.801], [-3.867, -5.463, -5.792], [-1.932, 1.359, -5.789], [-7.736, -0.002, -5.804], [-9.667, -4.1, -5.818], [-5.804, -8.208, -3.869], [-3.869, -1.368, -3.869], [-5.804, -2.736, -3.869], [-7.738, -6.84, -3.869], [-9.673, -2.736, -3.869], [-7.738, 4.104, -3.869], [-1.935, -2.736, -3.869], [-3.869, -6.84, -3.869], [-5.804, 2.736, -3.869], [-7.738, -1.368, -3.869], [-3.869, -5.472, -1.935], [-1.935, 1.368, -1.935], [-3.869, 0.0, -1.935], [-5.804, -4.104, -1.935], [-7.738, 0.0, -1.935], [-9.673, -4.104, -1.935], [-7.738, 5.472, -1.935], [-1.935, -4.104, -1.935], [-7.738, -5.472, -1.935], [-5.804, 1.368, -1.935], [-1.935, -2.736, 0.0], [-3.869, -6.84, 0.0], [-5.804, -8.208, 0.0], [-3.869, -1.368, 0.0], [-5.804, 2.736, 0.0], [-7.738, -1.368, 0.0], [-9.673, -2.736, 0.0], [-7.738, 4.104, 0.0], [-5.804, -2.736, 0.0], [-7.738, -6.84, 0.0], [-7.738, 5.472, 1.935], [-1.935, -4.104, 1.935], [-3.869, -5.472, 1.935], [-1.935, 1.368, 1.935], [-7.738, -5.472, 1.935], [-5.804, 1.368, 1.935], [-7.738, 0.0, 1.935], [-9.673, -4.104, 1.935], [-3.869, 0.0, 1.935], [-5.804, -4.104, 1.935], [-9.673, -2.736, 3.869], [-7.738, 4.104, 3.869], [-1.935, -2.736, 3.869], [-3.869, -6.84, 3.869], [-5.804, -2.736, 3.869], [-7.738, -6.84, 3.869], [-5.804, 2.736, 3.869], [-7.738, -1.368, 3.869], [-5.804, -8.208, 3.869], [-3.869, -1.368, 3.869], [-7.763, -0.0, 5.804], [-9.676, -4.096, 5.83], [-7.734, 5.466, 5.799], [-1.96, -4.117, 5.812], [-3.848, -0.004, 5.802], [-5.808, -4.085, 5.806], [-7.731, -5.464, 5.788], [-5.799, 1.333, 5.772], [-3.892, -5.479, 5.811], [-1.92, 1.366, 5.815], [-7.748, 4.014, 7.679], [-7.699, -6.87, 7.697], [-3.852, -1.348, 7.76], [-7.781, -1.343, 7.763], [-3.9, -6.828, 7.789], [-5.776, 2.739, 7.647], [-5.817, -2.667, 7.705], [-9.707, -2.711, 7.766], [-1.968, -2.761, 7.75], [-5.784, -8.251, 7.777], [-7.706, -5.398, 9.538], [-3.86, 0.0, 9.717], [-7.735, 5.27, 9.646], [-9.74, -4.211, 9.604], [-5.802, 1.42, 9.582], [-3.94, -5.4, 9.685], [-7.778, 0.005, 9.712], [-5.839, -3.963, 9.645], [-1.854, 1.279, 9.72], [-1.997, -4.022, 9.766], [-5.631, -0.088, 11.398], [-5.568, 2.856, 11.416], [-7.68, -6.658, 11.51], [-7.544, 4.097, 11.769], [-5.874, -2.575, 11.628], [-8.205, -1.231, 11.773], [-7.989, 1.664, 11.912], [-4.07, -6.171, 11.953], [-9.828, -4.056, 11.934], [-5.255, -8.929, 11.925], [-2.794, -3.404, 12.002], [-6.065, -6.897, 13.05], [-2.105, -5.531, 13.152], [-7.883, -3.22, 13.148], [-4.929, -4.295, 13.145], [-4.013, -1.569, 13.082], [-3.413, 1.191, 13.134], [-3.336, -7.971, 13.303], [-9.091, -6.04, 13.217], [-0.256, 0.303, 13.336], [-1.292, -2.099, 13.52], [-7.045, -0.552, 13.642], [-6.012, 1.812, 13.62], [-3.099, -3.414, 14.748], [-5.328, -8.791, 14.773], [-8.192, 1.336, 14.84], [-7.002, -5.122, 14.717], [-7.933, -7.844, 14.744], [-9.813, -4.186, 14.866], [-5.907, -2.501, 14.801], [-6.982, 3.912, 14.907], [-4.185, -6.057, 14.881], [-2.354, -0.406, 14.889], [-9.014, -1.667, 15.005], [-4.97, 0.086, 14.94], [-5.985, 2.049, 16.231], [-0.305, 0.345, 16.264], [-1.333, -2.304, 16.3], [-8.886, -6.08, 16.309], [-7.022, -0.643, 16.378], [-6.111, -6.948, 16.359], [-3.303, -7.937, 16.321], [-5.114, -4.259, 16.404], [-4.068, -1.624, 16.425], [-2.228, -5.195, 16.364], [-7.828, -3.41, 16.387], [-3.248, 1.288, 16.416], [-9.878, -4.239, 17.76], [-7.039, -5.232, 18.002], [-4.161, -6.076, 17.886], [-6.973, 3.903, 17.712], [-4.147, 3.11, 17.957], [-5.167, -8.821, 17.86], [-7.974, 1.288, 17.739], [-5.12, 0.259, 17.918], [-2.236, -0.51, 17.88], [-8.989, -1.623, 17.78], [-6.052, -2.406, 17.983], [-3.176, -3.422, 17.916], [-9.073, -6.067, 19.41], [-5.99, -7.052, 19.457], [-3.182, -7.927, 19.303], [-6.088, 2.148, 19.386], [-3.199, 1.238, 19.437], [-0.204, 0.264, 19.204], [-7.137, -0.541, 19.357], [-4.062, -1.536, 19.412], [-1.218, -2.398, 19.249], [-8.05, -3.363, 19.406], [-5.107, -4.272, 19.438], [-2.121, -5.217, 19.292], [-10.102, -4.235, 20.868], [-7.09, -5.28, 20.887], [-3.962, -6.073, 20.896], [-7.187, 3.979, 20.87], [-4.142, 3.056, 20.939], [-4.985, -9.018, 20.861], [-8.073, 1.318, 20.85], [-5.108, 0.288, 20.882], [-2.074, -0.574, 20.868], [-9.067, -1.524, 20.898], [-6.125, -2.315, 20.815], [-3.034, -3.402, 20.829]]}, "structure_relaxed_in_r2scan": {"lattice_angstrom": [[-7.738, 5.472, 0.0], [-3.869, -10.944, 0.0], [4.606, 3.523, 40.607]], "species": ["Pd", "Pd", "Pd", "Pd", "Pd", "Pd", "Pd", "Pd", "Pd", "Pd", "Pd", "Pd", "P", "Cu", "Cu", "Cu", "Cu", "Cu", "Cu", "Cu", "Cu", "Cu", "Cu", "Al", "Cu", "Pd", "Cu", "Al", "Pd", "Pd", "Pd", "Pd", "Pd", "Pd", "P", "Pd", "Al", "P", "Al", "Pd", "Pd", "Pd", "P", "P", "Pd", "Pd", "Pd", "Al", "Al", "Al", "P", "P", "Al", "P", "P", "Al", "Al", "P", "P", "P", "Al", "P", "P", "Al", "P", "Al", "Al", "Al", "Al", "Al", "Al", "Al", "Al", "P", "P", "P", "P", "P", "Al", "P", "Al", "P", "Al", "P", "Al", "P", "Al", "P", "Al", "P", "Al", "P", "Al", "P", "Al", "P", "Al", "P", "Al", "P", "Al", "P", "Al", "P", "Al", "P", "Al", "P", "Al", "P", "Al", "P", "Al", "P", "Al", "P", "Al", "P", "Al", "P", "Al", "P", "Al", "P", "Al", "P", "Al", "P", "Al", "P", "Al", "P", "Al", "P", "Al", "P", "Al", "P", "Al", "P", "Al", "P", "Al", "P", "Al", "P", "Al", "P", "P", "P", "P", "P", "P", "Al", "Al", "Al", "Al", "Al", "Al", "Al", "Al", "P", "P", "Al", "Al", "P", "P", "P", "Pd", "Pd", "P", "P", "Al", "P", "Pd", "P", "Al", "Al", "Al", "Pd", "Pd", "Pd", "Pd", "Pd", "Pd", "Pd", "Pd", "Pd", "Cu", "Pd", "Al", "Cu", "Cu", "Cu", "Cu", "Cu", "Cu", "Cu", "Cu", "Cu", "Al", "Cu", "Cu", "Pd", "Pd", "Pd", "Pd", "Pd", "Pd", "Pd", "Pd", "Pd", "Pd", "Pd", "Pd", "Cu", "Cu", "Cu", "Cu", "Cu", "Cu", "Cu", "Cu", "Cu", "Cu", "Cu", "Cu", "Pd", "Pd", "Pd", "Pd", "Pd", "Pd", "Pd", "Pd", "Pd", "Pd", "Pd", "Pd", "Cu", "Cu", "Cu", "Cu", "Cu", "Cu", "Cu", "Cu", "Cu", "Cu", "Cu", "Cu"], "cartesian_positions_angstrom": [[-1.036, -1.41, -18.344], [-6.645, 0.318, -18.37], [-5.883, 3.246, -18.358], [-8.684, -5.112, -18.311], [-6.68, -8.638, -18.198], [-2.15, -4.056, -18.25], [-3.963, -9.542, -18.248], [-3.004, -6.907, -18.224], [-3.902, -0.536, -18.13], [-5.87, -5.917, -18.098], [-7.668, -2.369, -18.129], [-4.896, -3.214, -17.917], [-3.885, -5.146, -17.126], [-4.837, 1.509, -16.985], [-8.683, -0.4, -17.004], [-7.77, 2.134, -16.94], [-9.687, -3.363, -16.833], [-6.938, 4.952, -16.797], [-1.869, 0.394, -16.726], [-7.845, -6.896, -16.677], [-4.953, -7.729, -16.484], [-2.722, -2.175, -16.501], [-7.065, -4.233, -16.476], [-4.145, -0.352, -15.587], [-5.427, -2.437, -15.539], [-6.584, 0.176, -15.619], [-2.289, -4.362, -15.536], [-7.878, -2.016, -15.356], [-3.11, 2.148, -15.162], [-4.939, -4.954, -15.115], [-2.642, -6.913, -15.267], [-5.928, 2.961, -15.167], [-9.061, -5.254, -15.111], [-3.882, -9.614, -15.026], [-8.463, 2.692, -14.892], [-1.921, -0.828, -14.414], [-7.256, -6.445, -14.026], [-9.593, -3.304, -13.932], [-7.146, 4.702, -13.852], [-7.087, -3.83, -13.773], [-4.984, -7.336, -13.751], [-3.639, -2.947, -13.565], [-6.134, 1.266, -13.499], [-1.77, 1.322, -13.422], [-8.603, 0.865, -13.304], [-6.301, -1.221, -13.304], [-3.971, 0.405, -13.131], [-3.258, -5.41, -13.273], [-5.576, -3.033, -11.861], [-1.771, -2.86, -11.7], [-8.045, -0.952, -11.768], [-3.774, -1.43, -11.64], [-9.672, -2.628, -11.629], [-7.764, -6.912, -11.655], [-7.629, 4.084, -11.596], [-5.784, 2.626, -11.541], [-5.857, -8.248, -11.457], [-3.915, -6.85, -11.472], [-9.622, -4.081, -9.745], [-5.827, -4.089, -9.753], [-7.732, -5.5, -9.758], [-1.938, -4.054, -9.636], [-5.763, 1.291, -9.619], [-7.67, 5.479, -9.698], [-1.904, 1.299, -9.592], [-3.834, -0.07, -9.672], [-7.759, 0.034, -9.663], [-3.871, -5.413, -9.61], [-9.664, -2.74, -7.772], [-5.813, -2.732, -7.781], [-5.775, 2.726, -7.736], [-5.8, -8.211, -7.713], [-1.916, -2.712, -7.716], [-7.723, -6.83, -7.774], [-7.702, 4.107, -7.752], [-7.742, -1.371, -7.754], [-3.868, -1.39, -7.719], [-3.865, -6.841, -7.726], [-3.874, 0.002, -5.802], [-5.804, -4.099, -5.829], [-7.734, -5.476, -5.821], [-5.804, 1.368, -5.797], [-7.724, 5.471, -5.812], [-1.924, -4.104, -5.797], [-3.865, -5.466, -5.8], [-1.932, 1.36, -5.789], [-7.735, -0.008, -5.811], [-9.666, -4.098, -5.819], [-5.804, -8.208, -3.869], [-3.869, -1.368, -3.869], [-5.804, -2.736, -3.869], [-7.738, -6.84, -3.869], [-9.673, -2.736, -3.869], [-7.738, 4.104, -3.869], [-1.935, -2.736, -3.869], [-3.869, -6.84, -3.869], [-5.804, 2.736, -3.869], [-7.738, -1.368, -3.869], [-3.869, -5.472, -1.935], [-1.935, 1.368, -1.935], [-3.869, 0.0, -1.935], [-5.804, -4.104, -1.935], [-7.738, 0.0, -1.935], [-9.673, -4.104, -1.935], [-7.738, 5.472, -1.935], [-1.935, -4.104, -1.935], [-7.738, -5.472, -1.935], [-5.804, 1.368, -1.935], [-1.935, -2.736, 0.0], [-3.869, -6.84, 0.0], [-5.804, -8.208, 0.0], [-3.869, -1.368, 0.0], [-5.804, 2.736, 0.0], [-7.738, -1.368, 0.0], [-9.673, -2.736, 0.0], [-7.738, 4.104, 0.0], [-5.804, -2.736, 0.0], [-7.738, -6.84, 0.0], [-7.738, 5.472, 1.935], [-1.935, -4.104, 1.935], [-3.869, -5.472, 1.935], [-1.935, 1.368, 1.935], [-7.738, -5.472, 1.935], [-5.804, 1.368, 1.935], [-7.738, 0.0, 1.935], [-9.673, -4.104, 1.935], [-3.869, 0.0, 1.935], [-5.804, -4.104, 1.935], [-9.673, -2.736, 3.869], [-7.738, 4.104, 3.869], [-1.935, -2.736, 3.869], [-3.869, -6.84, 3.869], [-5.804, -2.736, 3.869], [-7.738, -6.84, 3.869], [-5.804, 2.736, 3.869], [-7.738, -1.368, 3.869], [-5.804, -8.208, 3.869], [-3.869, -1.368, 3.869], [-7.759, -0.005, 5.82], [-9.675, -4.093, 5.831], [-7.735, 5.471, 5.802], [-1.955, -4.117, 5.813], [-3.845, -0.007, 5.81], [-5.803, -4.084, 5.809], [-7.728, -5.462, 5.795], [-5.796, 1.334, 5.776], [-3.886, -5.48, 5.82], [-1.921, 1.371, 5.817], [-7.746, 4.012, 7.671], [-7.689, -6.86, 7.706], [-3.847, -1.356, 7.76], [-7.777, -1.339, 7.785], [-3.89, -6.816, 7.802], [-5.767, 2.742, 7.659], [-5.818, -2.67, 7.717], [-9.701, -2.716, 7.781], [-1.962, -2.771, 7.763], [-5.771, -8.241, 7.777], [-7.689, -5.394, 9.555], [-3.826, 0.033, 9.68], [-7.719, 5.25, 9.645], [-9.732, -4.235, 9.606], [-5.813, 1.377, 9.555], [-3.952, -5.387, 9.702], [-7.779, -0.053, 9.797], [-5.844, -3.937, 9.677], [-1.822, 1.281, 9.707], [-1.988, -4.036, 9.786], [-5.492, -0.039, 11.424], [-5.589, 2.887, 11.379], [-7.646, -6.692, 11.525], [-7.583, 4.073, 11.778], [-5.889, -2.524, 11.681], [-8.401, -1.348, 11.793], [-7.988, 1.642, 11.886], [-4.107, -6.129, 11.97], [-9.793, -3.984, 11.938], [-5.274, -8.944, 11.93], [-2.807, -3.349, 11.995], [-6.054, -6.916, 13.09], [-2.153, -5.465, 13.196], [-7.828, -3.291, 13.185], [-4.924, -4.268, 13.192], [-3.994, -1.559, 13.127], [-3.4, 1.203, 13.184], [-3.35, -7.945, 13.284], [-9.098, -6.04, 13.184], [-0.254, 0.315, 13.341], [-1.257, -2.121, 13.536], [-7.074, -0.583, 13.53], [-6.046, 1.84, 13.608], [-3.091, -3.402, 14.766], [-5.292, -8.795, 14.795], [-8.161, 1.3, 14.835], [-7.009, -5.158, 14.743], [-7.952, -7.828, 14.755], [-9.841, -4.183, 14.839], [-5.925, -2.462, 14.823], [-6.976, 3.923, 14.907], [-4.191, -6.067, 14.905], [-2.344, -0.419, 14.907], [-9.001, -1.659, 14.968], [-5.019, 0.095, 14.914], [-5.994, 2.059, 16.23], [-0.292, 0.338, 16.274], [-1.315, -2.325, 16.289], [-8.91, -6.065, 16.31], [-7.024, -0.636, 16.356], [-6.116, -6.966, 16.348], [-3.279, -7.933, 16.317], [-5.112, -4.252, 16.373], [-4.074, -1.601, 16.41], [-2.221, -5.2, 16.345], [-7.853, -3.408, 16.362], [-3.246, 1.285, 16.397], [-9.887, -4.228, 17.782], [-7.032, -5.222, 17.96], [-4.165, -6.074, 17.858], [-6.987, 3.907, 17.73], [-4.153, 3.099, 17.931], [-5.153, -8.82, 17.849], [-7.98, 1.275, 17.744], [-5.113, 0.269, 17.895], [-2.223, -0.526, 17.864], [-8.98, -1.614, 17.78], [-6.06, -2.413, 17.942], [-3.172, -3.413, 17.887], [-9.05, -6.069, 19.393], [-6.005, -7.047, 19.426], [-3.188, -7.899, 19.308], [-6.078, 2.137, 19.369], [-3.193, 1.236, 19.416], [-0.216, 0.273, 19.213], [-7.112, -0.55, 19.331], [-4.067, -1.529, 19.379], [-1.232, -2.409, 19.249], [-8.034, -3.364, 19.387], [-5.104, -4.266, 19.406], [-2.132, -5.214, 19.28], [-10.079, -4.228, 20.841], [-7.076, -5.257, 20.869], [-3.988, -6.05, 20.881], [-7.168, 3.974, 20.825], [-4.15, 3.05, 20.92], [-4.991, -8.995, 20.854], [-8.056, 1.298, 20.824], [-5.102, 0.285, 20.877], [-2.093, -0.588, 20.856], [-9.034, -1.522, 20.863], [-6.107, -2.334, 20.806], [-3.061, -3.396, 20.815]]}}, {"contact_face": "(210)", "contact_strains_percent": [6.0, 0.6], "area_angstrom2": 63.5, "formula": "Al42Cu26P42Pd32", "electron_barrier_eV": 1.03, "hole_barrier_eV": 1.22, "interface_energy_J_per_m2": 0.09, "rough_electron_barriers_at_the_semiconductors_upper_and_lower_faces_from_the_field_in_its_middle_eV": [1.14, 0.93], "k_mesh": [4, 4, 1], "largest_force_eV_per_angstrom": 0.065, "relaxation_settled": true, "thickest_mixed_layer_angstrom": 4.0, "contact_atoms": 58, "contact_atoms_over_3.6_angstrom_from_the_semiconductors": 20, "structure_from_the_learned_potential": {"lattice_angstrom": [[3.869, 5.472, 0.0], [-7.738, 5.472, 0.0], [-4.327, -0.096, 38.589]], "species": ["Cu", "Cu", "Cu", "Pd", "Pd", "Pd", "Al", "Cu", "Cu", "Cu", "Pd", "Pd", "Al", "Cu", "Cu", "Cu", "Pd", "P", "Al", "P", "Pd", "Pd", "Pd", "P", "Pd", "Pd", "P", "Al", "P", "P", "Al", "Al", "P", "Al", "Al", "P", "P", "Al", "Al", "Al", "Al", "P", "P", "P", "Al", "P", "Al", "P", "Al", "P", "Al", "P", "Al", "P", "Al", "P", "Al", "P", "Al", "P", "Al", "P", "Al", "P", "Al", "P", "Al", "P", "Al", "P", "Al", "P", "Al", "P", "Al", "P", "Al", "P", "Al", "P", "Al", "P", "Al", "P", "Al", "P", "P", "P", "P", "Al", "Al", "Al", "Al", "Al", "Al", "P", "P", "P", "Pd", "P", "Pd", "P", "Al", "P", "Pd", "Cu", "Al", "Cu", "Al", "Pd", "Pd", "Pd", "Cu", "Cu", "Cu", "Pd", "Pd", "Pd", "Cu", "Cu", "Cu", "Pd", "Pd", "Pd", "Cu", "Cu", "Cu", "Pd", "Pd", "Pd", "Cu", "Cu", "Cu", "Pd", "Pd", "Pd", "Cu", "Cu", "Cu", "Pd", "Pd", "Pd"], "cartesian_positions_angstrom": [[-1.953, 6.977, -17.798], [-4.556, 8.828, -17.858], [0.545, 5.078, -17.726], [3.025, 6.026, -17.338], [0.572, 7.649, -17.303], [-2.068, 9.441, -17.162], [-1.043, 3.102, -16.781], [-5.998, 6.446, -16.468], [-3.623, 4.703, -16.432], [1.511, 3.47, -15.99], [-1.28, 5.531, -15.743], [-3.643, 7.4, -15.718], [-3.865, 10.0, -15.657], [1.352, 5.989, -15.387], [-0.884, 8.056, -15.338], [-0.101, 1.665, -15.012], [-2.338, 3.109, -14.586], [-5.635, 7.378, -14.18], [-0.116, 4.108, -14.096], [-2.212, 6.778, -13.831], [-4.11, 5.452, -13.741], [-2.452, 9.19, -13.804], [2.415, 4.325, -13.619], [-1.49, 1.293, -13.239], [-0.012, 6.383, -13.125], [-6.983, 6.088, -12.737], [-3.878, 4.15, -11.761], [-5.908, 8.185, -11.632], [-0.009, 4.259, -11.62], [-3.814, 9.427, -11.606], [-1.786, 8.061, -11.588], [-1.94, 2.844, -11.505], [-5.801, 6.817, -9.7], [-3.881, 5.426, -9.746], [-3.869, 10.933, -9.737], [1.966, 6.871, -9.623], [-1.948, 6.793, -9.632], [0.031, 5.534, -9.621], [-5.79, 8.206, -7.744], [-1.946, 8.212, -7.727], [-1.923, 2.752, -7.701], [-3.875, 4.1, -7.768], [-3.868, 9.586, -7.763], [0.021, 4.104, -7.732], [-3.869, 5.466, -5.815], [-1.934, 6.834, -5.804], [-7.738, 5.47, -5.81], [-5.801, 6.835, -5.812], [0.008, 5.477, -5.797], [-1.929, 1.368, -5.789], [-1.935, 8.208, -3.869], [-3.869, 4.104, -3.869], [1.935, 2.736, -3.869], [-3.869, 9.576, -3.869], [-1.935, 2.736, -3.869], [0.0, 4.104, -3.869], [-3.869, 5.472, -1.935], [-1.935, 6.84, -1.935], [-7.738, 5.472, -1.935], [-5.804, 6.84, -1.935], [0.0, 5.472, -1.935], [-1.935, 1.368, -1.935], [-1.935, 8.208, 0.0], [-3.869, 4.104, 0.0], [-5.804, 8.208, 0.0], [-3.869, 9.576, 0.0], [-1.935, 2.736, 0.0], [0.0, 4.104, 0.0], [-3.869, 5.472, 1.935], [-1.935, 6.84, 1.935], [-7.738, 5.472, 1.935], [-5.804, 6.84, 1.935], [0.0, 5.472, 1.935], [-1.935, 1.368, 1.935], [-1.935, 8.208, 3.869], [-3.869, 4.104, 3.869], [-5.804, 8.208, 3.869], [-3.869, 9.576, 3.869], [-1.935, 2.736, 3.869], [0.0, 4.104, 3.869], [-3.879, 5.467, 5.819], [-1.943, 6.832, 5.795], [-7.731, 5.48, 5.807], [-5.799, 6.853, 5.825], [-0.009, 5.473, 5.793], [-1.942, 1.361, 5.799], [-0.018, 4.077, 7.698], [-3.852, 9.579, 7.739], [-3.897, 4.091, 7.758], [-1.966, 2.746, 7.722], [-5.792, 8.241, 7.771], [-1.943, 8.172, 7.756], [-3.833, 11.054, 9.588], [-0.022, 5.426, 9.623], [-3.896, 5.483, 9.691], [1.872, 6.825, 9.628], [-1.937, 6.796, 9.68], [-5.76, 6.917, 9.722], [-2.18, 8.451, 11.308], [0.0, 4.034, 11.554], [0.812, 1.789, 11.786], [-3.727, 10.263, 11.848], [-1.764, 2.294, 11.784], [-4.126, 4.261, 11.854], [-4.196, 6.697, 12.244], [-1.949, 4.829, 12.561], [2.256, 3.546, 12.879], [0.428, 5.63, 13.064], [-2.029, 7.301, 13.428], [-5.912, 4.556, 13.512], [-3.456, 2.73, 13.557], [2.898, 6.14, 13.546], [-0.939, 3.27, 14.273], [-6.267, 7.03, 14.367], [-3.547, 5.346, 14.399], [-3.9, 7.961, 14.877], [-1.081, 5.813, 15.079], [1.409, 4.125, 15.094], [1.321, 6.719, 15.552], [-1.296, 8.448, 15.634], [-3.82, 10.437, 15.581], [-2.718, 3.75, 16.25], [-5.269, 5.513, 16.248], [-0.182, 1.949, 16.28], [-0.297, 4.39, 17.068], [-2.879, 6.368, 16.856], [-5.473, 8.032, 16.976], [-0.347, 6.931, 17.538], [-3.072, 8.889, 17.458], [2.172, 5.188, 17.538], [-1.848, 2.257, 18.218], [-4.469, 3.958, 18.195], [-7.018, 5.915, 18.13], [-2.098, 4.811, 18.841], [-4.562, 6.495, 18.842], [0.585, 2.873, 18.888], [0.481, 5.395, 19.461], [-2.135, 7.403, 19.272], [-4.749, 9.077, 19.417], [0.331, 7.948, 20.172], [-2.382, 9.905, 20.08], [2.905, 6.153, 20.158]]}, "structure_relaxed_in_r2scan": {"lattice_angstrom": [[3.869, 5.472, 0.0], [-7.738, 5.472, 0.0], [-4.314, -0.091, 38.582]], "species": ["Cu", "Cu", "Cu", "Pd", "Pd", "Pd", "Al", "Cu", "Cu", "Cu", "Pd", "Pd", "Al", "Cu", "Cu", "Cu", "Pd", "P", "Al", "P", "Pd", "Pd", "Pd", "P", "Pd", "Pd", "P", "Al", "P", "P", "Al", "Al", "P", "Al", "Al", "P", "P", "Al", "Al", "Al", "Al", "P", "P", "P", "Al", "P", "Al", "P", "Al", "P", "Al", "P", "Al", "P", "Al", "P", "Al", "P", "Al", "P", "Al", "P", "Al", "P", "Al", "P", "Al", "P", "Al", "P", "Al", "P", "Al", "P", "Al", "P", "Al", "P", "Al", "P", "Al", "P", "Al", "P", "Al", "P", "P", "P", "P", "Al", "Al", "Al", "Al", "Al", "Al", "P", "P", "P", "Pd", "P", "Pd", "P", "Al", "P", "Pd", "Cu", "Al", "Cu", "Al", "Pd", "Pd", "Pd", "Cu", "Cu", "Cu", "Pd", "Pd", "Pd", "Cu", "Cu", "Cu", "Pd", "Pd", "Pd", "Cu", "Cu", "Cu", "Pd", "Pd", "Pd", "Cu", "Cu", "Cu", "Pd", "Pd", "Pd", "Cu", "Cu", "Cu", "Pd", "Pd", "Pd"], "cartesian_positions_angstrom": [[-1.976, 6.973, -17.817], [-4.551, 8.822, -17.862], [0.536, 5.087, -17.742], [3.01, 6.018, -17.341], [0.555, 7.67, -17.307], [-2.059, 9.437, -17.173], [-1.049, 3.098, -16.798], [-6.009, 6.453, -16.473], [-3.622, 4.718, -16.427], [1.508, 3.476, -16.012], [-1.252, 5.53, -15.774], [-3.641, 7.394, -15.744], [-3.872, 9.993, -15.674], [1.342, 6.008, -15.389], [-0.888, 8.042, -15.338], [-0.116, 1.675, -15.027], [-2.346, 3.14, -14.599], [-5.636, 7.399, -14.214], [-0.106, 4.095, -14.124], [-2.179, 6.795, -13.853], [-4.101, 5.485, -13.707], [-2.462, 9.228, -13.837], [2.419, 4.352, -13.622], [-1.497, 1.322, -13.26], [-0.008, 6.318, -13.098], [-6.99, 6.137, -12.753], [-3.877, 4.127, -11.756], [-5.877, 8.182, -11.627], [-0.01, 4.208, -11.595], [-3.8, 9.458, -11.599], [-1.82, 8.057, -11.62], [-1.941, 2.822, -11.483], [-5.794, 6.825, -9.68], [-3.885, 5.422, -9.752], [-3.861, 10.939, -9.72], [1.956, 6.857, -9.612], [-1.949, 6.788, -9.654], [0.023, 5.514, -9.626], [-5.791, 8.203, -7.74], [-1.945, 8.203, -7.745], [-1.926, 2.746, -7.697], [-3.874, 4.096, -7.772], [-3.866, 9.582, -7.763], [0.016, 4.099, -7.73], [-3.87, 5.462, -5.819], [-1.935, 6.836, -5.809], [-7.734, 5.466, -5.812], [-5.799, 6.837, -5.807], [0.004, 5.472, -5.8], [-1.929, 1.364, -5.786], [-1.935, 8.208, -3.869], [-3.869, 4.104, -3.869], [1.935, 2.736, -3.869], [-3.869, 9.576, -3.869], [-1.935, 2.736, -3.869], [0.0, 4.104, -3.869], [-3.869, 5.472, -1.935], [-1.935, 6.84, -1.935], [-7.738, 5.472, -1.935], [-5.804, 6.84, -1.935], [0.0, 5.472, -1.935], [-1.935, 1.368, -1.935], [-1.935, 8.208, 0.0], [-3.869, 4.104, 0.0], [-5.804, 8.208, 0.0], [-3.869, 9.576, 0.0], [-1.935, 2.736, 0.0], [0.0, 4.104, 0.0], [-3.869, 5.472, 1.935], [-1.935, 6.84, 1.935], [-7.738, 5.472, 1.935], [-5.804, 6.84, 1.935], [0.0, 5.472, 1.935], [-1.935, 1.368, 1.935], [-1.935, 8.208, 3.869], [-3.869, 4.104, 3.869], [-5.804, 8.208, 3.869], [-3.869, 9.576, 3.869], [-1.935, 2.736, 3.869], [0.0, 4.104, 3.869], [-3.883, 5.461, 5.824], [-1.945, 6.828, 5.795], [-7.729, 5.475, 5.807], [-5.8, 6.854, 5.829], [-0.006, 5.473, 5.794], [-1.935, 1.36, 5.799], [-0.011, 4.081, 7.705], [-3.853, 9.57, 7.735], [-3.896, 4.079, 7.762], [-1.959, 2.743, 7.723], [-5.79, 8.231, 7.778], [-1.944, 8.159, 7.755], [-3.822, 11.048, 9.573], [-0.022, 5.443, 9.62], [-3.906, 5.449, 9.706], [1.887, 6.827, 9.629], [-1.959, 6.784, 9.683], [-5.751, 6.895, 9.722], [-2.262, 8.519, 11.241], [-0.03, 4.081, 11.572], [0.868, 1.855, 11.813], [-3.728, 10.369, 11.865], [-1.743, 2.297, 11.794], [-4.167, 4.241, 11.879], [-4.163, 6.676, 12.247], [-1.998, 4.846, 12.575], [2.376, 3.522, 12.914], [0.458, 5.645, 13.075], [-1.996, 7.342, 13.365], [-5.909, 4.57, 13.542], [-3.437, 2.746, 13.581], [2.927, 6.188, 13.576], [-0.924, 3.298, 14.275], [-6.233, 7.036, 14.377], [-3.548, 5.352, 14.437], [-3.864, 7.928, 14.888], [-1.097, 5.835, 15.054], [1.419, 4.119, 15.069], [1.311, 6.701, 15.54], [-1.303, 8.447, 15.624], [-3.824, 10.41, 15.591], [-2.726, 3.726, 16.251], [-5.275, 5.512, 16.265], [-0.187, 1.93, 16.266], [-0.308, 4.393, 17.025], [-2.868, 6.339, 16.861], [-5.477, 8.04, 16.944], [-0.342, 6.937, 17.523], [-3.065, 8.864, 17.457], [2.155, 5.193, 17.525], [-1.83, 2.25, 18.213], [-4.476, 3.97, 18.198], [-7.028, 5.903, 18.13], [-2.091, 4.788, 18.836], [-4.566, 6.518, 18.832], [0.59, 2.882, 18.863], [0.472, 5.4, 19.462], [-2.127, 7.387, 19.274], [-4.743, 9.095, 19.405], [0.337, 7.953, 20.142], [-2.383, 9.908, 20.074], [2.901, 6.153, 20.145]]}}, {"contact_face": "(100)", "contact_strains_percent": [6.0, -0.1], "area_angstrom2": 84.7, "formula": "Al51Cu36P49Pd46", "electron_barrier_eV": 0.91, "hole_barrier_eV": 1.35, "interface_energy_J_per_m2": 0.19, "depth_of_the_deepest_atom_whose_bonding_differs_from_the_bulks_angstrom": 3.7, "k_mesh": [4, 2, 1], "largest_force_eV_per_angstrom": 0.077, "relaxation_settled": true, "thickest_mixed_layer_angstrom": 3.5, "contact_atoms": 82, "contact_atoms_over_3.6_angstrom_from_the_semiconductors": 32, "structure_from_the_learned_potential": {"lattice_angstrom": [[3.869, 5.472, 0.0], [-11.608, 5.472, 0.0], [2.726, -4.094, 36.233]], "species": ["Pd", "Pd", "Pd", "Pd", "Pd", "Pd", "Pd", "Pd", "Pd", "Cu", "Cu", "Cu", "Cu", "Cu", "Al", "Cu", "Cu", "Cu", "P", "Cu", "Al", "Pd", "Pd", "Pd", "Pd", "Pd", "Pd", "Al", "Pd", "P", "Al", "Pd", "Pd", "Al", "P", "P", "Pd", "P", "P", "Al", "P", "Al", "P", "Al", "Al", "Al", "Al", "Al", "Al", "P", "P", "P", "P", "Al", "P", "Al", "P", "Al", "P", "Al", "P", "Al", "P", "Al", "P", "Al", "P", "Al", "P", "Al", "P", "Al", "P", "Al", "P", "Al", "P", "Al", "P", "Al", "P", "Al", "P", "Al", "P", "Al", "P", "Al", "P", "Al", "P", "Al", "P", "Al", "P", "Al", "P", "Al", "P", "Al", "P", "Al", "P", "Al", "P", "Al", "P", "Al", "P", "P", "P", "P", "P", "Al", "Al", "Al", "Al", "P", "Al", "P", "Al", "Pd", "Al", "P", "Pd", "P", "Pd", "Pd", "Pd", "Pd", "Pd", "Pd", "Al", "Pd", "Cu", "Al", "P", "Cu", "Cu", "Cu", "Cu", "Cu", "Cu", "Cu", "Al", "Cu", "Pd", "Pd", "Pd", "Pd", "Pd", "Pd", "Pd", "Pd", "Pd", "Cu", "Cu", "Cu", "Cu", "Cu", "Cu", "Cu", "Cu", "Cu", "Pd", "Pd", "Pd", "Pd", "Pd", "Pd", "Pd", "Pd", "Pd", "Cu", "Cu", "Cu", "Cu", "Cu", "Cu", "Cu", "Cu", "Cu"], "cartesian_positions_angstrom": [[-8.643, 7.627, -16.277], [-6.169, 3.899, -16.198], [-2.792, 2.912, -16.183], [-2.387, 5.962, -16.201], [0.212, 2.265, -16.097], [0.391, 5.739, -16.09], [-5.379, 6.672, -16.022], [-5.183, 9.492, -15.768], [-7.842, 10.323, -15.743], [-7.477, 5.748, -14.92], [-4.172, 4.692, -14.928], [1.63, 3.884, -14.748], [-1.053, 4.064, -14.798], [-0.954, 7.55, -14.783], [-3.494, 7.798, -14.791], [-1.548, 1.247, -14.569], [-9.83, 6.569, -14.322], [-7.81, 8.137, -13.998], [-6.482, 9.92, -13.794], [-2.345, 5.734, -13.616], [-5.517, 6.455, -13.533], [0.336, 5.726, -13.248], [-3.053, 3.088, -13.236], [-6.055, 3.947, -13.154], [0.12, 2.613, -12.98], [2.931, 4.799, -12.555], [-7.622, 6.165, -12.392], [-1.111, 7.372, -12.076], [-3.694, 7.33, -12.14], [-4.035, 4.827, -12.016], [-1.77, 1.601, -11.823], [-6.246, 8.434, -11.8], [-10.193, 5.744, -11.797], [-9.106, 8.012, -11.612], [-7.994, 4.077, -11.564], [0.791, 4.275, -11.485], [-1.586, 4.613, -11.377], [-5.866, 6.978, -9.819], [-1.828, 6.868, -9.796], [-3.908, 5.609, -9.762], [-9.625, 6.797, -9.591], [-7.787, 10.903, -9.79], [-1.927, 1.383, -9.516], [-7.673, 5.446, -9.615], [0.075, 5.421, -9.484], [-5.815, 8.191, -7.796], [-1.885, 8.219, -7.772], [-9.672, 8.2, -7.686], [-1.956, 2.818, -7.677], [-3.875, 4.187, -7.819], [-7.744, 9.562, -7.807], [-7.713, 4.046, -7.72], [0.013, 4.072, -7.604], [-7.717, 5.448, -5.806], [-5.812, 6.852, -5.824], [-3.881, 5.491, -5.815], [-1.925, 6.848, -5.828], [-0.005, -0.014, -5.836], [-9.661, 6.804, -5.79], [0.008, 5.503, -5.746], [-1.934, 1.381, -5.798], [-5.804, 8.208, -3.869], [-7.738, 4.104, -3.869], [-5.804, 2.736, -3.869], [-3.869, 4.104, -3.869], [1.935, 2.736, -3.869], [-7.738, 9.576, -3.869], [-1.935, 2.736, -3.869], [0.0, 4.104, -3.869], [-7.738, 5.472, -1.935], [-5.804, 6.84, -1.935], [-3.869, 5.472, -1.935], [-1.935, 6.84, -1.935], [0.0, 0.0, -1.935], [-9.673, 6.84, -1.935], [0.0, 5.472, -1.935], [-1.935, 1.368, -1.935], [-5.804, 8.208, 0.0], [-7.738, 4.104, 0.0], [-5.804, 2.736, 0.0], [-3.869, 4.104, 0.0], [1.935, 2.736, 0.0], [-7.738, 9.576, 0.0], [-1.935, 2.736, 0.0], [0.0, 4.104, 0.0], [-7.738, 5.472, 1.935], [-5.804, 6.84, 1.935], [-3.869, 5.472, 1.935], [-1.935, 6.84, 1.935], [0.0, 0.0, 1.935], [-9.673, 6.84, 1.935], [0.0, 5.472, 1.935], [-1.935, 1.368, 1.935], [-5.804, 8.208, 3.869], [-7.738, 4.104, 3.869], [-5.804, 2.736, 3.869], [-3.869, 4.104, 3.869], [1.935, 2.736, 3.869], [-7.738, 9.576, 3.869], [-1.935, 2.736, 3.869], [0.0, 4.104, 3.869], [-7.691, 5.486, 5.826], [-5.758, 6.865, 5.924], [-3.875, 5.42, 5.877], [-1.985, 6.837, 5.85], [-0.021, 0.084, 5.676], [-9.649, 6.809, 5.74], [-0.025, 5.548, 5.704], [-1.953, 1.401, 5.845], [-0.061, 3.972, 7.435], [-7.746, 9.576, 7.465], [-7.678, 4.207, 7.83], [-3.86, 3.962, 7.816], [-9.646, 8.222, 7.613], [-5.806, 8.334, 7.87], [-1.998, 8.111, 7.871], [-1.951, 2.504, 8.02], [0.127, 5.103, 9.269], [-7.696, 10.875, 9.353], [-9.646, 6.81, 9.49], [-7.374, 5.157, 10.038], [-0.869, 7.076, 9.989], [-3.929, 4.274, 10.17], [-3.243, 7.349, 10.159], [1.906, 6.482, 10.12], [-6.455, 8.045, 10.267], [1.541, 3.618, 10.468], [-1.322, 3.669, 10.556], [-5.157, 6.233, 11.276], [-5.982, 3.542, 11.437], [-8.32, 7.003, 11.408], [-7.623, 9.798, 11.526], [0.445, 1.641, 11.612], [-4.818, 9.09, 11.54], [-2.431, 5.733, 11.682], [0.27, 5.29, 11.917], [-2.745, 2.404, 12.043], [-0.89, 7.207, 12.993], [-4.009, 4.299, 12.931], [2.484, 5.993, 12.943], [1.861, 3.437, 13.074], [-7.158, 5.278, 13.005], [-9.802, 5.511, 13.018], [-6.513, 7.889, 13.081], [-3.57, 7.448, 13.153], [-0.963, 3.592, 13.142], [0.368, 1.774, 14.336], [-2.297, 5.559, 14.376], [0.48, 5.245, 14.415], [-5.189, 6.113, 14.435], [-7.742, 9.792, 14.432], [-5.93, 3.461, 14.474], [-2.732, 2.438, 14.465], [-4.807, 9.184, 14.479], [-8.443, 7.071, 14.445], [-3.932, 4.268, 15.887], [-0.832, 7.099, 15.89], [-0.95, 3.644, 15.838], [-7.224, 5.318, 15.911], [-3.508, 7.334, 15.924], [-9.902, 5.535, 15.9], [-6.494, 7.901, 15.89], [2.497, 6.072, 15.838], [1.812, 3.457, 15.805], [-5.924, 3.443, 17.262], [-2.233, 5.5, 17.292], [-2.69, 2.44, 17.286], [-4.799, 9.156, 17.326], [-5.225, 6.116, 17.333], [-7.781, 9.775, 17.257], [-8.485, 7.12, 17.294], [0.512, 5.235, 17.23], [0.34, 1.872, 17.227], [-3.926, 4.298, 18.666], [-0.842, 7.103, 18.708], [-0.967, 3.689, 18.641], [-7.223, 5.363, 18.74], [-3.481, 7.273, 18.743], [-9.9, 5.514, 18.682], [-6.491, 7.866, 18.742], [2.478, 6.079, 18.641], [1.797, 3.488, 18.642]]}, "structure_relaxed_in_r2scan": {"lattice_angstrom": [[3.869, 5.472, 0.0], [-11.608, 5.472, 0.0], [2.73, -4.108, 36.25]], "species": ["Pd", "Pd", "Pd", "Pd", "Pd", "Pd", "Pd", "Pd", "Pd", "Cu", "Cu", "Cu", "Cu", "Cu", "Al", "Cu", "Cu", "Cu", "P", "Cu", "Al", "Pd", "Pd", "Pd", "Pd", "Pd", "Pd", "Al", "Pd", "P", "Al", "Pd", "Pd", "Al", "P", "P", "Pd", "P", "P", "Al", "P", "Al", "P", "Al", "Al", "Al", "Al", "Al", "Al", "P", "P", "P", "P", "Al", "P", "Al", "P", "Al", "P", "Al", "P", "Al", "P", "Al", "P", "Al", "P", "Al", "P", "Al", "P", "Al", "P", "Al", "P", "Al", "P", "Al", "P", "Al", "P", "Al", "P", "Al", "P", "Al", "P", "Al", "P", "Al", "P", "Al", "P", "Al", "P", "Al", "P", "Al", "P", "Al", "P", "Al", "P", "Al", "P", "Al", "P", "Al", "P", "P", "P", "P", "P", "Al", "Al", "Al", "Al", "P", "Al", "P", "Al", "Pd", "Al", "P", "Pd", "P", "Pd", "Pd", "Pd", "Pd", "Pd", "Pd", "Al", "Pd", "Cu", "Al", "P", "Cu", "Cu", "Cu", "Cu", "Cu", "Cu", "Cu", "Al", "Cu", "Pd", "Pd", "Pd", "Pd", "Pd", "Pd", "Pd", "Pd", "Pd", "Cu", "Cu", "Cu", "Cu", "Cu", "Cu", "Cu", "Cu", "Cu", "Pd", "Pd", "Pd", "Pd", "Pd", "Pd", "Pd", "Pd", "Pd", "Cu", "Cu", "Cu", "Cu", "Cu", "Cu", "Cu", "Cu", "Cu"], "cartesian_positions_angstrom": [[-8.657, 7.651, -16.28], [-6.168, 3.909, -16.2], [-2.788, 2.932, -16.187], [-2.4, 5.97, -16.195], [0.188, 2.283, -16.084], [0.39, 5.757, -16.103], [-5.369, 6.664, -16.027], [-5.163, 9.498, -15.803], [-7.856, 10.354, -15.77], [-7.481, 5.765, -14.934], [-4.17, 4.694, -14.923], [1.623, 3.913, -14.775], [-1.068, 4.115, -14.812], [-0.952, 7.547, -14.77], [-3.492, 7.806, -14.79], [-1.58, 1.232, -14.57], [-9.845, 6.54, -14.351], [-7.845, 8.141, -14.005], [-6.501, 9.907, -13.805], [-2.364, 5.736, -13.583], [-5.536, 6.482, -13.537], [0.308, 5.737, -13.229], [-3.025, 3.086, -13.253], [-6.046, 3.968, -13.192], [0.108, 2.635, -13.068], [2.912, 4.788, -12.611], [-7.67, 6.172, -12.433], [-1.119, 7.413, -12.079], [-3.69, 7.356, -12.13], [-4.011, 4.857, -12.042], [-1.738, 1.593, -11.84], [-6.266, 8.438, -11.784], [-10.242, 5.781, -11.801], [-9.094, 8.023, -11.585], [-8.004, 4.096, -11.56], [0.773, 4.23, -11.503], [-1.605, 4.565, -11.32], [-5.873, 6.97, -9.8], [-1.825, 6.862, -9.785], [-3.912, 5.61, -9.771], [-9.613, 6.744, -9.582], [-7.788, 10.862, -9.786], [-1.913, 1.358, -9.522], [-7.659, 5.416, -9.591], [0.093, 5.411, -9.51], [-5.81, 8.189, -7.783], [-1.876, 8.205, -7.772], [-9.668, 8.182, -7.706], [-1.951, 2.809, -7.692], [-3.872, 4.186, -7.823], [-7.742, 9.552, -7.793], [-7.701, 4.036, -7.692], [0.021, 4.067, -7.624], [-7.717, 5.454, -5.801], [-5.806, 6.848, -5.817], [-3.875, 5.484, -5.821], [-1.919, 6.845, -5.823], [-0.005, -0.013, -5.839], [-9.661, 6.808, -5.791], [0.012, 5.496, -5.759], [-1.931, 1.384, -5.8], [-5.804, 8.208, -3.869], [-7.738, 4.104, -3.869], [-5.804, 2.736, -3.869], [-3.869, 4.104, -3.869], [1.935, 2.736, -3.869], [-7.738, 9.576, -3.869], [-1.935, 2.736, -3.869], [0.0, 4.104, -3.869], [-7.738, 5.472, -1.935], [-5.804, 6.84, -1.935], [-3.869, 5.472, -1.935], [-1.935, 6.84, -1.935], [0.0, 0.0, -1.935], [-9.673, 6.84, -1.935], [0.0, 5.472, -1.935], [-1.935, 1.368, -1.935], [-5.804, 8.208, 0.0], [-7.738, 4.104, 0.0], [-5.804, 2.736, 0.0], [-3.869, 4.104, 0.0], [1.935, 2.736, 0.0], [-7.738, 9.576, 0.0], [-1.935, 2.736, 0.0], [0.0, 4.104, 0.0], [-7.738, 5.472, 1.935], [-5.804, 6.84, 1.935], [-3.869, 5.472, 1.935], [-1.935, 6.84, 1.935], [0.0, 0.0, 1.935], [-9.673, 6.84, 1.935], [0.0, 5.472, 1.935], [-1.935, 1.368, 1.935], [-5.804, 8.208, 3.869], [-7.738, 4.104, 3.869], [-5.804, 2.736, 3.869], [-3.869, 4.104, 3.869], [1.935, 2.736, 3.869], [-7.738, 9.576, 3.869], [-1.935, 2.736, 3.869], [0.0, 4.104, 3.869], [-7.676, 5.482, 5.828], [-5.749, 6.871, 5.913], [-3.862, 5.424, 5.877], [-1.972, 6.849, 5.852], [-0.016, 0.08, 5.682], [-9.638, 6.809, 5.743], [-0.02, 5.549, 5.704], [-1.948, 1.401, 5.831], [-0.052, 3.964, 7.432], [-7.721, 9.566, 7.469], [-7.649, 4.192, 7.819], [-3.822, 3.976, 7.809], [-9.627, 8.219, 7.622], [-5.772, 8.321, 7.869], [-1.954, 8.12, 7.878], [-1.929, 2.494, 7.994], [0.123, 5.082, 9.268], [-7.72, 10.893, 9.345], [-9.657, 6.798, 9.493], [-7.369, 5.146, 10.02], [-0.893, 7.04, 9.972], [-3.968, 4.316, 10.162], [-3.278, 7.347, 10.182], [1.884, 6.508, 10.108], [-6.455, 8.038, 10.234], [1.533, 3.635, 10.491], [-1.36, 3.692, 10.558], [-5.222, 6.224, 11.313], [-5.997, 3.531, 11.437], [-8.314, 6.993, 11.416], [-7.602, 9.795, 11.515], [0.449, 1.631, 11.612], [-4.852, 9.112, 11.535], [-2.438, 5.745, 11.695], [0.266, 5.287, 11.917], [-2.739, 2.37, 12.08], [-0.891, 7.208, 12.995], [-4.009, 4.293, 12.898], [2.501, 5.972, 12.923], [1.856, 3.434, 13.083], [-7.163, 5.265, 13.005], [-9.803, 5.519, 13.032], [-6.521, 7.887, 13.092], [-3.578, 7.463, 13.141], [-0.973, 3.601, 13.137], [0.357, 1.766, 14.334], [-2.324, 5.57, 14.38], [0.468, 5.256, 14.402], [-5.19, 6.123, 14.435], [-7.739, 9.784, 14.422], [-5.931, 3.463, 14.468], [-2.734, 2.445, 14.474], [-4.815, 9.186, 14.477], [-8.44, 7.072, 14.448], [-3.951, 4.28, 15.891], [-0.83, 7.091, 15.897], [-0.952, 3.653, 15.838], [-7.216, 5.314, 15.923], [-3.511, 7.345, 15.927], [-9.915, 5.537, 15.898], [-6.507, 7.915, 15.896], [2.482, 6.078, 15.838], [1.811, 3.452, 15.797], [-5.914, 3.438, 17.262], [-2.242, 5.495, 17.303], [-2.694, 2.456, 17.289], [-4.808, 9.157, 17.334], [-5.217, 6.133, 17.356], [-7.796, 9.792, 17.258], [-8.492, 7.115, 17.29], [0.516, 5.222, 17.231], [0.32, 1.881, 17.233], [-3.935, 4.293, 18.679], [-0.836, 7.103, 18.718], [-0.964, 3.69, 18.656], [-7.227, 5.359, 18.742], [-3.474, 7.292, 18.75], [-9.911, 5.523, 18.684], [-6.511, 7.886, 18.738], [2.467, 6.083, 18.654], [1.799, 3.475, 18.667]]}}], "notes_on_the_results": {"notes": ["the chemical potentials given are in the middle of the range that the two crystals allow; the search could add or remove atoms at those, as if from a reservoir, and the interface energy includes what that gained; had the two crystals been their only source, with pure elements left over, the same cells would give about 0.3 J/m², or less if those elements reacted in turn", "in 3 of its 4 cells the two crystals have mixed, so the interface isn't abrupt: the barrier there is that of the mixed layer found, and not of the contact's own crystal and face, and the interface energy includes the heat of that reaction, as far as this thin cell and short search let it go"]}, "run_times": ["structure search with the learned potential PET-MAD, 6 runs (93 to 251 atoms): 265 to 1,232 s each on 16 vCPUs (AMD EPYC, Intel Xeon).", "r²SCAN relaxation in our DFT code, 3 runs (142 to 195 atoms): 105 to 193 s each on 16 vCPUs (AMD EPYC, Intel Xeon).", "r²SCAN single point in our DFT code (195 atoms): 553 s on 60 vCPUs (AMD EPYC).", "r²SCAN relaxation in our DFT code (251 atoms): 207 s on 60 vCPUs (AMD EPYC).", "r²SCAN single point in our DFT code (251 atoms): 223 s on 60 vCPUs (AMD EPYC).", "r²SCAN single point in our DFT code, 2 runs (142 to 182 atoms): 211 to 229 s each on 16 vCPUs (Intel Xeon)."]}